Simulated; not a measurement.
{"formula": "KAuPaTe3", "space_group": "Cmcm", "property": "Mössbauer parameters", "of": {"nucleus": "197Au"}, "method": {"name": "r²SCAN+rVV10", "program": "dft", "known_error": "Those of linear gold(I) were 11 to 38% too small, and those of square-planar gold(III) up to 1.9 mm/s off, most of all where the measured one is near zero. These runs use the DFT code's usual PAW data, as the ground state did."}, "notes": ["The hyperfine field rests on the calculated magnetic order, leaves out its orbital and dipolar parts, which can be as large, and isn't given as a value. It has hardly been tested at this nucleus, and may be several times off.", "Spin–orbit coupling is left out, which can move the gradients at and beside Au, Pa and Te. In our tests it moved some heavy elements' by next to nothing, and Bi's in Bi₂Se₃ by over half.", "The gradients are those of the magnetic state, whose order, uneven filling of the orbitals or slight distortion can give a site a gradient or an asymmetry that the structure's symmetry forbids.", "The remaining notes are on the crystal's structure and ground state.", "Few compounds of Pa have been made, so a missing competing phase is likelier than usual.", "A partly filled 5f shell has several states in r²SCAN, and a calculation can end in one that is up to 0.1 eV per atom above the lowest, with another gap and another ranking of the magnetic orders.", "With moments on an open 5f shell, the gap in r²SCAN+rVV10 was typically one to two thirds of HSE06's in our tests, both without spin–orbit coupling, which may narrow them.", "With spin–orbit coupling a gap in r²SCAN+rVV10 is usually too narrow, so it needn't be nearer the real one than the gap without.", "r²SCAN+rVV10 can choose the wrong magnetic order, or give one to a crystal that really has none."], "caution": "The crystal's structure or ground state is in some doubt; see the notes after the results.", "values": {"sites": {"Au": {"isomer_shift_mm_per_s": null, "quadrupole_splitting_mm_per_s": -0.54, "Vzz_1e21_V_per_m2": -5.12, "asymmetry": 0.06, "Vzz_axis": "along c", "contact_hyperfine_field_T": null}}}, "structure": {"cell": {"a": 4.411, "b": 15.417, "c": 11.431}, "sites": [["K", "4c", 0, 0.2431, 0.25], ["Au", "4c", 0, 0.5348, 0.25], ["Pa", "4a", 0, 0, 0], ["Te", "4c", 0, 0.9224, 0.25], ["Te", "8f", 0, 0.3633, 0.5526]], "relaxed_in": "r²SCAN+rVV10", "starting_structure": "a calculated one from the Alexandria database"}, "ground_state": {"method": "r²SCAN+rVV10", "program": "dft", "energy_above_hull_meV_per_atom": 0, "magnetic_order": "antiferromagnetic"}, "notes_on_the_results": {"notes": ["The parameters are for atoms at rest. Velocities are for the γ ray of 77.3 keV. The splitting has the sign of eQVzz, for the ground level's tabulated quadrupole moment Q of +547 mb (Stone, IAEA, INDC(NDS)-0833, 2021).", "At Au the isomer shift comes out as −0.33 mm/s.", "At Au the calculation gives a contact hyperfine field of zero.", "By Löwdin's projections in the DFT code, Au's d orbitals hold 9.74 electrons, and dxy + dx²−y² − (dxz + dyz)/2 − dz² is +0.05, with z along the axis of Vzz. These counts move charge from anions to cations, so they compare only between sites with like neighbours, and to about 0.03 electron. A positive imbalance makes Vzz more positive, but uneven p orbitals, which aren't counted, often outweigh it.", "The isomer shift is against a source in Pt, from the density at the nucleus by a straight line that is fitted to the measured shifts of 12 sites. It misses those by nearly a fifth of their range, so the shift isn't given as a value.", "The remaining notes are on the crystal's structure and ground state.", "The ground state's moments on protactinium are the spins alone, without the orbital moments that spin–orbit coupling brings. The real moments on protactinium, and their order, may be quite different, or they may vanish.", "The ground state's band edges weren't searched for again with spin–orbit coupling, so its gap with that may be too wide."]}, "run_times": {"this_property": ["r²SCAN+rVV10 single point with electric field gradients (24 atoms, 60 k-points, spin-polarised): 5.6 min on 16 vCPUs (Intel Xeon).", "r²SCAN+rVV10 single point (24 atoms, 60 k-points, spin-polarised): 15 min on 16 vCPUs (Intel Xeon).", "Together these used 5.6 vCPU-hours."]}}